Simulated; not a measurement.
{"property": "binding energies and charge levels of a defect pair", "host": "zinc-blende GaAs", "formula": "GaAs", "space_group": "F-43m", "defect": "As on a site of Ga next to C on a site of As", "symbol": "As_Ga–C_As", "method": "The defects' values and the gaps are calculated by DFT, and not measured. The main ones are the hybrid HSE06's, with r²SCAN's beside them where those were obtained. The program is the DFT code, a plane-wave PAW code, at 420 eV, with one mean-value k-point in each supercell. In every functional the cell is held at r²SCAN's lattice, and the host's sites and the distances between them are r²SCAN's. At each charge r²SCAN relaxed many starts in the small cell (sites, bonds made or broken, spins and random moves), and the best of those in the main cell. HSE06 then relaxed the best few at the charges that might be stable, with further starts where a carrier might settle on one atom. In the main cell the lowest states' energies add r²SCAN's change from that k-point to a 2×2×2 mesh. Charged cells have Kumagai and Oba's correction (Phys. Rev. B 89, 195205), by our own code, with the static permittivity. Band edges are the perfect crystal's in the same functional, a hybrid's from a coarse mesh plus r²SCAN's change to a fine one, and they aren't shifted to the measured gap. As a check of the size, r²SCAN's lowest structures were relaxed again in the large cell. There is no spin–orbit coupling, dispersion term or vibrational energy. Each run's spin is collinear and fixed. Open shells with no net spin were tried only on dangling bonds in a covalent crystal, or where some moments had turned over by themselves. Holes on separate anions were mostly tried only with parallel spins, so their net spin is undecided.", "known_error": "Against 60 measured levels of pairs, most of them in Si and none a deep one in an oxide, this method's HSE06 missed by 0.09 eV on average and by at most 0.42, so close levels or spins may be in the wrong order, and 14 of the 60 came out metastable or at or beyond a band's edge. Against 18 measured binding energies HSE06 missed by 0.21 eV on average and by at most 0.74, nearly always binding too strongly. Other functionals' values weren't checked against measurements. Levels in wide-gap oxides and nitrides are probably less sure, since they move with the share of exact exchange. The large cell moved about 95% of r²SCAN's levels and bindings by 0.09 eV or less, though it tends to move a layered host's further. Searching 61 defects again, with three times the random moves, found a lower state in HSE06 for 5 of them, by 0.2 to 0.5 eV, and at 7 of 183 stable charges.", "definitions": "The two parts are nearest neighbours of their kinds of site, and an interstitial lies beside its partner or on an atom beside it. A binding energy is the separate parts' energy less the pair's, so it's positive where they attract. At a fixed charge the parts share it in the cheapest way that their counted states allow, which may leave a hole (h⁺) or an electron (e⁻) to the crystal. At a given Fermi level each has its own stable charge, and electrons come and go at that level. A neutral defect is the lowest of its neutral state and its charged ones with their carriers given to the crystal, at the band's edge or self-trapped. Each charge has the lowest sites, shape and spin that were found for it, so a level may join states on unlike sites. Levels are thermodynamic. Stable charges, structures and unlabelled values are HSE06's. A level at or just beyond an edge is of a localised state, and may lie inside the real gap, above all where HSE06's is too narrow. Another functional's values are for the same charges, from its own valence band, and may lie outside its own gap. They're left out where no such state was obtained in it, or its lowest isn't counted. A state isn't counted if a carrier has over 30% of its weight spread on the far half of the atoms, so shallow, hydrogen-like levels are missing, and such a donor or acceptor shows as charged across the gap. Nor is one in which the host breaks down at an extreme charge, by joining its anions with more holes than the parts bring or by further atoms leaving their sites, though most that have a milder charge's shape do count, as do most pairs with v_O at +2. Such states weren't searched in full. A state's energy is its cell's less the perfect cell's, with its electrons exchanged at the valence band's top and no reservoir for its atoms. Its nearest atoms are in Å from its middle. An atom's moment is the spin in its share of the cell, which can be a neighbour's dangling bond's. A small v is a vacancy.", "notes_with_values_in_HSE06_unless_they_name_another_method": [], "band_gap_eV": {"HSE06": 1.35, "r2SCAN": 0.96}, "binding_energies": {"at_fixed_charge": [{"reaction": "As_Ga(+2) + C_As(-1) → As_Ga–C_As(+1)", "binding_eV": {"HSE06": 0.52, "r2SCAN": 0.51, "r2SCAN_in_the_large_cell": 0.5}}, {"reaction": "As_Ga(+1) + C_As(-1) → As_Ga–C_As(0)", "binding_eV": {"HSE06": 0.26, "r2SCAN": 0.27, "r2SCAN_in_the_large_cell": 0.26}}, {"reaction": "As_Ga(0) + C_As(-1) → As_Ga–C_As(-1)", "binding_eV": {"HSE06": 0.06, "r2SCAN": 0.07, "r2SCAN_in_the_large_cell": 0.06}}], "by_fermi_level_in_HSE06": [{"fermi_level": "the valence band's top", "reaction": "As_Ga(+2) + C_As(-1) → As_Ga–C_As(+1)", "binding_eV": {"HSE06": 0.52}}, {"fermi_level": "mid-gap", "reaction": "As_Ga(+1) + C_As(-1) → As_Ga–C_As(+1) + e⁻", "binding_eV": {"HSE06": 0.33}}, {"fermi_level": "the conduction band's bottom", "reaction": "As_Ga(0) + C_As(-1) → As_Ga–C_As(-1)", "binding_eV": {"HSE06": 0.06}}], "between_neutral_defects_in_HSE06": {"binding_eV": {"HSE06": 1.11}, "with_their_carriers_in_the_crystal": ["C_As(-1)"]}, "further_apart_in_r2SCAN": {"charge": 1, "about": "Some pairings beyond nearest neighbours, on the nearest pair's kinds of site, each relaxed once at its spin, with no search. A negative energy means that it's bound more strongly.", "pairings": [{"sites_apart_Å": 4.7, "energy_above_the_nearest_pair_eV": {"r2SCAN": -0.03}}]}}, "stable_charges_in_HSE06": [1, 0, -1], "charge_transition_levels": [{"transition": "(+1/0)", "above_valence_band_eV": {"HSE06": 0.75, "r2SCAN": 0.45, "r2SCAN_in_the_large_cell": 0.46}, "below_conduction_band_in_HSE06_eV": 0.6}, {"transition": "(0/-1)", "above_valence_band_eV": {"HSE06": 1.06, "r2SCAN": 0.8, "r2SCAN_in_the_large_cell": 0.8}, "below_conduction_band_in_HSE06_eV": 0.29}], "parts_alone": {"As_Ga": {"stable_charges_in_HSE06": [2, 1, 0], "charge_transition_levels": [{"transition": "(+2/+1)", "above_valence_band_eV": {"HSE06": 0.49, "r2SCAN": 0.2, "r2SCAN_in_the_large_cell": 0.22}, "below_conduction_band_in_HSE06_eV": 0.86}, {"transition": "(+1/0)", "above_valence_band_eV": {"HSE06": 0.85, "r2SCAN": 0.6, "r2SCAN_in_the_large_cell": 0.61}, "below_conduction_band_in_HSE06_eV": 0.49}]}, "C_As": {"stable_charges_in_HSE06": [-1], "charge_transition_levels": []}}, "states": [{"method": "HSE06, with r²SCAN's change to the finer mesh in its energy", "charge": 1, "stable_for_fermi_levels_eV": [0.0, 0.75], "net_spin_μB": 0, "structure": "One As lies 0.36 Å from a 4-fold site of Ga, with 1 C at 2.00 Å and 3 As at 2.51 to 2.52 Å. One C lies on a 4-fold site of As, with 1 As at 2.00 Å and 3 Ga at 2.11 Å. Those two atoms are 2.00 Å apart.", "energy_eV": {"HSE06": 3536.434}, "of_which_Kumagai_Oba_correction_eV": 0.058, "nearest_atoms": ["As 0.58 -0.58 0.58", "C -0.58 0.58 -0.58", "Ga -1.82 -0.60 -1.82", "Ga 0.60 1.82 -1.82", "Ga -1.82 1.82 0.60", "As 2.13 0.65 2.13", "As 2.13 -2.13 -0.65", "As -0.65 -2.13 2.13"]}, {"method": "HSE06, with r²SCAN's change to the finer mesh in its energy", "charge": 0, "stable_for_fermi_levels_eV": [0.75, 1.06], "net_spin_μB": 1, "structure": "One As lies 0.43 Å from a 4-fold site of Ga, with 1 C at 2.04 Å and 3 As at 2.58 to 2.62 Å. One C lies on a 4-fold site of As, with 1 As at 2.04 Å and 3 Ga at 2.07 to 2.09 Å. Those two atoms are 2.04 Å apart. Its largest moments, in μB, are 0.18 on As, 0.18 on As, 0.14 on C and 0.11 on As.", "energy_eV": {"HSE06": 3537.181}, "of_which_Kumagai_Oba_correction_eV": 0, "nearest_atoms": ["As -0.58 0.58 0.60", "C 0.58 -0.58 -0.60", "Ga -0.62 -1.78 -1.79", "Ga 1.78 0.62 -1.79", "Ga 1.78 -1.78 0.61", "As -2.20 2.20 -0.60", "As -2.24 -0.62 2.23", "As 0.62 2.25 2.23"]}, {"method": "HSE06, with r²SCAN's change to the finer mesh in its energy", "charge": -1, "stable_for_fermi_levels_eV": [1.06, 1.35], "net_spin_μB": 0, "structure": "One As lies 0.55 Å from a 4-fold site of Ga, with 1 C at 2.05 Å, 3 As at 2.63 to 2.71 Å and 3 Ga at 3.25 to 3.33 Å. One C lies on a 4-fold site of As, with 3 Ga at 2.04 to 2.07 Å and 1 As at 2.05 Å. Those two atoms are 2.05 Å apart.", "energy_eV": {"HSE06": 3538.24}, "of_which_Kumagai_Oba_correction_eV": 0.11, "nearest_atoms": ["As -0.57 0.57 0.63", "C 0.57 -0.57 -0.63", "Ga 1.74 0.65 -1.76", "Ga -0.66 -1.74 -1.76", "Ga 1.73 -1.73 0.63", "As -2.24 2.24 -0.51", "As 0.54 2.36 2.31", "As -2.37 -0.54 2.32"], "next_state_found": {"method": "HSE06, with r²SCAN's change to the finer mesh in its energy", "higher_by_eV": {"HSE06": 0.21}, "net_spin_μB": 0, "structure": "One C lies on a 4-fold site of As, with 1 As at 2.00 Å and 3 Ga at 2.06 to 2.12 Å. One As lies between the sites, with 1 C at 2.00 Å, 2 As at 2.52 Å and 3 Ga at 2.72 to 3.24 Å. A 4-fold site of Ga is empty, 2.51 Å from the C and 1.31 Å from the As. Those two atoms are 2.00 Å apart."}}, {"method": "HSE06, with r²SCAN's change to the finer mesh in its energy", "charge": -2, "stable_for_fermi_levels_eV": null, "net_spin_μB": 1, "structure": "One As lies 0.82 Å from a 4-fold site of Ga, with 1 C at 2.02 Å, 3 As at 2.69 to 2.91 Å and 3 Ga at 3.00 to 3.29 Å. One C lies on a 4-fold site of As, with 1 As at 2.02 Å and 3 Ga at 2.02 to 2.03 Å. Those two atoms are 2.02 Å apart. Its largest moments, in μB, are 0.46 on As and 0.13 on As.", "energy_eV": {"HSE06": 3540.047}, "of_which_Kumagai_Oba_correction_eV": 0.395}], "search": {"charges_tried": [-3, -2, -1, 0, 1, 2, 3], "r2SCAN_relaxations_in_the_small_cell": 340, "r2SCAN_relaxations_in_the_main_cell": 22, "HSE06_relaxations": 6}, "host_crystal": {"lattice": "relaxed in r²SCAN", "primitive_cell_Å": ["2.8335 -2.8335 0.0000", "-2.8335 0.0000 -2.8333", "2.8335 2.8335 0.0000"], "atoms_Å": ["Ga 0.0000 0.0000 0.0000", "As 1.4167 -1.4167 -1.4167"], "static_permittivity_in_r2SCAN_xx_yy_zz": [13.6, 13.6, 13.6], "supercells": {"small": {"atoms": 64, "nearest_image_Å": 11.3}, "main": {"atoms": 216, "nearest_image_Å": 17.0, "matrix": [[3, 6, 3], [3, 0, 3], [3, 0, -3]], "k_point": [0.23, -0.23, -0.25]}, "large": {"atoms": 440, "nearest_image_Å": 23.7}}}, "run_times": ["search of many r²SCAN relaxations, four at a time, in the small cell, 11 runs (64 atoms): 1,256 to 2,234 s each on 16 vCPUs (AMD EPYC).", "r²SCAN relaxation, in the main cell: 72 s on 32 vCPUs (AMD EPYC).", "r²SCAN relaxation, in the main cell, 23 runs: 7 to 20 s each on one H100.", "HSE06 band edges, in the primitive cell (2 atoms): 15 s on 32 vCPUs (AMD EPYC).", "r²SCAN band edges, in the primitive cell, 2 runs (2 atoms): 6 to 25 s each on 32 vCPUs (AMD EPYC).", "HSE06 relaxation, in the main cell, 7 runs: 16 to 56 s each on one H100.", "r²SCAN single point, in the main cell on 2×2×2 k-points: 273 s on 32 vCPUs (AMD EPYC).", "r²SCAN single point, in the main cell on 2×2×2 k-points, 12 runs: 10 to 20 s each on one H100.", "r²SCAN single point, in the main cell, 5 runs: 5 to 8 s each on one H100.", "r²SCAN relaxation, in the large cell, 4 runs: 14 to 37 s each on one H100."]}